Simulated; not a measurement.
{"formula": "Rb6CdF8", "space_group": "Fm-3m", "property": "Bader charges", "method": {"name": "r²SCAN, with Bader's analysis of the density", "program": "our DFT code", "known_error": "In our tests on over 100 crystals, our DFT code's and VASP's mean charges of an element differed by 0.01 e in the median, and by about 0.3 e at most, in perchlorates, where our DFT code's match a calculation with all the electrons."}, "notes": ["A Bader charge is not an oxidation state: in a salt it's usually smaller, and in an alloy it also counts how the atoms share the space.", "Our own script averages the atoms' charges, and gives any maximum of the density on a bond between two like atoms of a non-metal or metalloid to those atoms.", "The remaining notes are on the crystal's structure and ground state.", "The gap of a halide in r²SCAN is typically 25 to 35% too narrow, by our tests."], "values": {"mean_charges_e": {"Rb": 0.89, "Cd": 1.46, "F": -0.85}, "mean_basin_volumes_Å3": {"Rb": 25.9, "Cd": 14.8, "F": 17.4}}, "structure": {"cell": {"a": 11.094}, "sites": [["Rb", "24d", 0, 0.25, 0.25], ["Cd", "4a", 0, 0, 0], ["F", "8c", 0.25, 0.25, 0.25], ["F", "24e", 0.2042, 0, 0]], "relaxed_in": "r²SCAN", "starting_structure": "a calculated one, made by putting other elements into a structure from the Materials Project or the Crystallography Open Database and relaxing it with the learned potential PET-OMat"}, "ground_state": {"method": "r²SCAN", "program": "our DFT code", "energy_above_hull_meV_per_atom": 14, "magnetic_order": "none"}, "notes_on_the_results": {"notes": ["The basins leave out 9% of the cell, where the density is under 0.001 electrons per bohr³."]}, "run_times": {"this_property": ["Our DFT code, r²SCAN single point with Bader charges (15 atoms, 5×5×5 k-mesh): 12 s on 4 vCPUs (Intel Xeon)."]}}